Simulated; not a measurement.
{"step": "CH3N(C)CH2CH2N(C)CH3* → CH3N(C)CH2CH2N(C)CH2* + H*", "face": "CoAl(110)", "about": "Part of a network of reactions for the thermal atomic layer deposition of CoAl on itself. The slab was cut from the crystal at rev-vdW-DF2's lattice (a = 2.839 Å), and is 6.2 Å thick, with its lowest 50% of atoms held and Al and Co outermost. It's the face that NiAl and RhAl have lowest in rev-vdW-DF2, and its surface energy is 5% above that of CoAl's own lowest, (210), at the middle of the film's range of chemical potentials. In rev-vdW-DF2's tests of this slab with Cl, CO and an adatom, a finer k-mesh than the energies' moved an energy of adsorption by up to 0.02 eV (0.8%), a wider cell (where the site was the same) by 0.006 eV (0.3%), and more held layers by 0.04 eV (1.9%), where the percentages are of those energies' mean size. The clean slab has no moment in rev-vdW-DF2, but r²SCAN+rVV10 has a magnetic state that is 41 meV an atom lower, which isn't used.", "method": "Plane-wave PAW DFT in our DFT code. rev-vdW-DF2 made the structures and vibrations, from starts that learned potentials proposed, and r²SCAN+rVV10, optB88-vdW and RPBE are single points on those structures. optB88-vdW is close kin to rev-vdW-DF2, so their agreement shows little, and RPBE has no dispersion, so it binds large fragments too weakly. A star marks what is adsorbed. Each fragment is alone in its cell on a clean face, where a film that grows is crowded and rough. Energies are electronic, with no zero-point energy unless they say so. The slab is Al32Co32, with its lowest 32 atoms held, in a cell of 0.91 nm² by 22.5 Å, with a dipole correction. Its k-mesh is 2×2 shifted for structures and 3×3 shifted for energies, which are extrapolated from a Gaussian smearing of 0.2 eV. Each energy had a search for lower electronic states. rev-vdW-DF2's also tested for a magnet, and the other methods have spin only where it found one. Wavenumbers are with the slab held still, so by the reduced mass the stretch of a bond to one of its atoms is too low, by up to about half where that atom is much the lighter. Reactants and products are each at their lowest found, and apart, from runs that aren't among those timed here. Atoms count as bonded within 1.22 times the sum of their covalent radii plus 0.1 Å, and hollows of different stacking aren't told apart.", "search": "The learned potential PET-MAD began 18 scans and 40 guesses with the bonds half made, and refined the lowest, which it also tried at 24 other places. Another learned potential climbed from 32 copies of the lowest tops. DFT tried 4 of the lowest paths, and a lower one may exist. Moves between sites and conformers are taken to be faster than the step. One calculator jumped between all these structures, which is the likely cause of any warning on its trajectory's energy.", "known_errors": ["Against 15 barriers of small molecules on Ru, Rh, Ir and NiAl, derived from measurements (three are those of functionals that match molecular beams, one of them RPBE), the mean absolute error was 0.41 eV (46% of the mean size) in rev-vdW-DF2, 0.50 (55%) in r²SCAN+rVV10, 0.35 (39%) in optB88-vdW and 0.16 (18%) in RPBE. On average rev-vdW-DF2 put the 7 from the gas 0.56 eV (77%) too low, the 5 splittings on the surface 0.29 eV (31%) too low and the 3 recombinations 0.28 eV (22%) too high. In rev-vdW-DF2, 29 differences between them of over 0.2 eV (0.87 on average) were 58% off, and 86% had the right sign. So rev-vdW-DF2 missed our pass mark (0.2 eV and 25%, with differences under 50% off and 85% right in sign). RPBE met it. Trends between faces are barely tested. No measured case had a halogen, a precursor or a large ligand, or was on Mo or a silicide.", "A random 162 steps were searched again on PET-MAD alone, about three times as hard and from another seed. In rev-vdW-DF2 its top was over 0.1 eV lower (about 14% of a typical barrier) in 24, and that much higher in 11. Only 10 of the lower ones were converged saddles that lead to the products, and those were at most 0.5 eV lower.", "As a test of the program alone, VASP made r²SCAN+rVV10 single points on the same structures for 1099 steps of smaller fragments without spin. Its barriers differed from our DFT code's by a mean 0.004 eV (0.6% of their mean size), and by at most 0.03."], "outcome": "The top is a saddle that was converged on DFT's forces, with a negative curvature along its mode. DFT relaxations from its two sides gave the structures before and after it. Those could stop at 0.05 eV/Å, so either may be a shelf and no true minimum.", "top_above_the_reactants_eV": {"rev-vdW-DF2": 1.29, "r²SCAN+rVV10": 1.26, "optB88-vdW": 1.4, "RPBE": 1.51, "range": "0.25 eV, 18% of their mean size (0.14 eV without RPBE)"}, "reaction_energy_eV": {"rev-vdW-DF2": 0.36, "r²SCAN+rVV10": 0.3, "optB88-vdW": 0.45, "RPBE": 0.57, "range": "0.27 eV, 64% of their mean size (0.15 eV without RPBE)", "signs": "agree"}, "rates": {"about": "By transition-state theory, at kT/h over the highest in free energy of the top and the two sides, with no tunnelling, diffusion or count of equivalent paths. Where two fragments meet, a constant is per site, and is to be multiplied by both coverages. The adsorbate's atoms vibrate harmonically on a rigid slab, with imaginary modes and those under 50 cm⁻¹ raised to that, which understates the entropy of what is loosely bound.", "°C": [200, 300, 400], "forward": {"rev-vdW-DF2_zero_point_change_to_the_top_eV": -0.16, "rev-vdW-DF2_prefactor_over_the_top_at_300_°C_per_s": "5.9e+12", "log10_rate_constant_per_s": {"rev-vdW-DF2": [0.7, 2.8, 4.4], "r²SCAN+rVV10": [1.1, 3.1, 4.6], "optB88-vdW": [-0.4, 1.9, 3.6], "RPBE": [-1.6, 1.0, 2.8], "range": [2.7, 2.1, 1.8], "range_without_RPBE": [1.5, 1.2, 1.0]}}, "backward": {"rev-vdW-DF2_zero_point_change_to_the_top_eV": 0.0, "rev-vdW-DF2_prefactor_over_the_top_at_300_°C_per_s": "7.1e+12", "log10_rate_constant_per_s": {"rev-vdW-DF2": [2.9, 4.6, 5.9], "r²SCAN+rVV10": [2.6, 4.4, 5.7], "optB88-vdW": [2.7, 4.5, 5.8], "RPBE": [2.8, 4.6, 5.8], "range": [0.3, 0.2, 0.2], "range_without_RPBE": [0.3, 0.2, 0.2]}}}, "in_rev-vdW-DF2": {"apart": {"CH3N(C)CH2CH2N(C)CH3*": "C to 1 Al and 2 Co (×2)", "CH3N(C)CH2CH2N(C)CH2*": "C to 2 Al and 2 Co; C to 1 Co; C to 1 Al and 2 Co", "H*": "H to 2 Co"}, "along_the_path": {"before": {"eV_against_the_top_on_the_structures_mesh": -1.24, "parting_C15–H17_Å": 1.1, "bonded": "C to 1 Al and 2 Co; C to 2 Al and 2 Co"}, "top": {"eV_against_the_top_on_the_structures_mesh": 0.0, "parting_C15–H17_Å": 1.46, "bonded": "C to 1 Al and 2 Co; C to 2 Al and 2 Co; C to 1 Co; H to 1 Co"}, "after": {"eV_against_the_top_on_the_structures_mesh": -0.6, "parting_C15–H17_Å": 2.25, "bonded": "C to 1 Al and 2 Co; C to 2 Al and 2 Co; C to 1 Co; H to 1 Al and 2 Co"}}, "at_the_top": {"bonds_to_the_slab_Å": {"C1–Co(s)": [1.83, 1.84], "C1–Al(s)": [2.42], "C14–Co(s)": [1.85, 1.91], "C14–Al(s)": [2.21, 2.22], "C15–Co(s)": [2.17], "H17–Co(s)": [1.56]}, "own_bonds_Å": {"C1–N2": 1.34, "N2–C3": 1.47, "N2–C7": 1.47, "C7–C10": 1.54, "C10–N13": 1.46, "N13–C14": 1.36, "N13–C15": 1.45}, "bader_charge_e": -1.6, "bader_charges_e": {"C1": -0.14, "N2": -1.11, "C3": 0.32, "C7": 0.33, "C10": 0.34, "N13": -1.08, "C14": -0.59, "C15": 0.19}, "work_function_eV": {"clean": 5.0, "with_it": 3.23}, "d_band_centre_of_the_bonded_atoms_when_clean_eV": -0.72, "largest_move_of_a_slab_atom_Å": 0.39, "wavenumbers_cm-1": "965i 49 77 110 131 164 178 205 244 274 317 351 367 410 452 469 498 561 660 727 796 812 835 934 987 1016 1066 1089 1111 1125 1144 1157 1237 1252 1289 1309 1355 1369 1401 1406 1426 1435 1451 1473 1780 2884 2902 2903 2910 2955 2968 2970 2998 3038", "structure_Å": "C1 0.00 0.00 1.26; N2 -0.11 0.09 2.60; C3 0.60 1.13 3.35; H4 1.39 1.53 2.71; H5 1.03 0.69 4.26; H6 -0.09 1.94 3.63; C7 -1.17 -0.63 3.33; H8 -2.16 -0.31 2.95; H9 -1.10 -0.30 4.38; C10 -1.09 -2.16 3.31; H11 -1.57 -2.55 4.22; H12 -0.03 -2.48 3.32; N13 -1.79 -2.77 2.19; C14 -1.60 -2.48 0.87; C15 -2.48 -4.04 2.26; H16 -3.31 -4.01 2.99; H17 -3.43 -4.54 1.26; H18 -1.81 -4.88 2.49; Al(s) -1.74 1.06 -0.05; Co(s) -0.68 -1.13 -0.01; Co(s) 0.80 0.93 -0.11; Al(s) -3.28 -1.37 -0.08; Al(s) 0.00 -3.67 -0.09; Co(s) -2.60 -3.91 0.09"}}, "run_times": ["a search for a fragment's poses with the learned potential PET-MAD (82 atoms): 948 s on 16 vCPUs (Intel Xeon).", "a search for a step's saddles with the learned potential PET-MAD (82 atoms): 714 s on 16 vCPUs (Intel Xeon).", "rev-vdW-DF2 search for a saddle and its ends in our DFT code, with the learned potential PET-MAD choosing the steps, 2 runs (82 atoms): 579 to 664 s each on 16 vCPUs (AMD EPYC, Intel Xeon).", "rev-vdW-DF2 relaxation of a slab in our DFT code (64 atoms): 17 s on 16 vCPUs (AMD EPYC).", "rev-vdW-DF2 single point on a slab in our DFT code, with a search for lower electronic states, 3 runs (64 to 82 atoms): 11 to 317 s each on 16 vCPUs (AMD EPYC).", "r²SCAN+rVV10 single point on a slab in our DFT code, with a search for lower electronic states, 2 runs (64 to 82 atoms): 62 to 291 s each on 16 vCPUs (AMD EPYC, Intel Xeon).", "optB88-vdW single point on a slab in our DFT code, with a search for lower electronic states, 2 runs (64 to 82 atoms): 23 to 81 s each on 16 vCPUs (AMD EPYC, Intel Xeon).", "RPBE single point on a slab in our DFT code, with a search for lower electronic states, 2 runs (64 to 82 atoms): 15 to 29 s each on 16 vCPUs (AMD EPYC).", "searches for saddles and their ends with a learned potential, and not DFT (82 atoms): 30 s on one shared H100.", "rev-vdW-DF2 force constants of an adsorbate by finite differences in our DFT code, 3 runs (82 atoms): 531 to 722 s each on 16 vCPUs (Intel Xeon)."]}